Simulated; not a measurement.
{"formula": "NaYbGeO4", "space_group": "Pnma", "property": "electronic permittivity and Born charges", "method": {"name": "HSE06 perturbation theory, with the ions held, on the structure from r²SCAN, in its magnetic order", "program": "dft", "known_error": "In our tests of HSE06 on 15 magnetic insulators, beside four in which it gave no value or didn't finish, the electronic permittivity was typically 6% from the measured one, and no crystal's mean error was much over 10%, except in two compounds of Eu, whose values were 20 and 51% too high."}, "notes": ["The indices and the reflectance, at normal incidence, hold well below the gap and above the vibrations, and the polarisability is by Clausius and Mossotti's relation. A single permittivity is a mean over directions, and the single index and the reflectance follow from the mean electronic permittivity. The principal indices are listed lowest first, and the birefringence is their spread.", "Tensors have x along a and y in the plane of a and b, and a Born tensor is that of the atom at its site's listed position, with a row for each direction of the field. An element's sites are numbered in the structure's order.", "The structure's stability wasn't tested in HSE06.", "The values leave out spin–orbit coupling.", "The remaining notes are on the crystal's structure and ground state.", "r²SCAN binds trivalent Yb too weakly, by about 0.6 eV for each Yb atom beyond its usual error, and divalent YbCl₂ by 0.4, in our tests against measurement. It also puts Yb's filled 4f levels too high, which narrows the gap of a compound of divalent Yb or closes it.", "Beside the open 4f shell of trivalent Ce, Eu or Yb, the gap in r²SCAN usually opens at the 4f levels, and was 4 to 8 times too narrow in our tests on five oxides.", "With spin–orbit coupling a gap in r²SCAN is usually too narrow, so it needn't be nearer the real one than the gap without.", "r²SCAN can choose the wrong magnetic order, or give one to a crystal that really has none."], "caution": "Some of these results are doubtful; see the notes after them.", "values": {"electronic_permittivity": 3.0, "refractive_index": 1.73, "principal_refractive_indices": [1.716, 1.724, 1.754], "birefringence": 0.039, "reflectance_below_the_gap": 0.072, "electronic_polarisability_Å3_per_formula_unit": 8.96, "electronic_permittivity_tensor": [[3.08, 0, 0], [0, 2.97, 0], [0, 0, 2.94]], "born_charges_e": [{"site": "Na", "mean": 1.07, "tensor": [[1.04, -0.15, 0], [-0.1, 0.99, 0.06], [0.01, 0.03, 1.19]]}, {"site": "Yb", "mean": 3.69, "tensor": [[3.94, 0, 0.12], [0, 3.84, 0], [0.11, 0, 3.29]]}, {"site": "Ge", "mean": 3.11, "tensor": [[3.31, 0, 0.16], [0, 3.02, 0], [-0.15, 0, 3.0]]}, {"site": "O1", "mean": -1.95, "tensor": [[-3.05, 0, -0.09], [0, -1.39, 0], [-0.15, 0, -1.4]]}, {"site": "O2", "mean": -1.88, "tensor": [[-1.89, 0, -0.51], [0, -1.33, 0], [-0.58, 0, -2.42]]}, {"site": "O3", "mean": -2.02, "tensor": [[-1.68, 0.27, -0.32], [0.34, -2.56, -0.34], [-0.37, -0.28, -1.83]]}]}, "structure": {"cell": {"a": 11.28, "b": 6.374, "c": 5.22}, "sites": [["Na", "4a", 0, 0, 0], ["Yb", "4c", 0.2233, 0.25, 0.4984], ["Ge", "4c", 0.4031, 0.25, 0.054], ["O", "4c", 0.0477, 0.25, 0.327], ["O", "4c", 0.3903, 0.25, 0.7242], ["O", "8d", 0.1736, 0.5404, 0.7095]], "relaxed_in": "r²SCAN", "starting_structure": "a calculated one from the Materials Project"}, "ground_state": {"method": "r²SCAN", "program": "dft", "energy_above_hull_meV_per_atom": 0, "magnetic_order": "ferromagnetic", "kind_of_order_is_decided_in_this_method": false}, "notes_on_the_results": {"notes": ["Where the gap without exact exchange is narrow or closed, as it is here, HSE06's electronic permittivity can be far off.", "The remaining notes are on the crystal's structure and ground state.", "The magnetic order is undecided, since the lowest states are too close to rank with confidence.", "The ground state's band edges weren't searched for again with spin–orbit coupling, so its gap with that may be too wide."]}, "run_times": {"this_property": ["HSE06 single point (28 atoms, 24 k-points, spin-polarised): 26 min on 16 vCPUs (Intel Xeon).", "HSE06 DFPT permittivity and Born charges with their ground state (28 atoms, 24 k-points, spin-polarised): 84 min on 32 vCPUs (Intel Xeon).", "Together these used 52 vCPU-hours."]}}